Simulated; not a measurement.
{"formula": "RhF3", "space_group": "R-3c", "property": "point defect", "of": {"defect": "interstitial F"}, "method": {"name": "DD-RSH-CAM supercell at one k-point, with the atoms held where r²SCAN left them after a search in PBEsol, and corrected for its size", "program": "VASP 6.6.1, with our DFT code for the band gap and the permittivities, and pydefect 0.10.1 for the correction", "known_error": "This sort of defect wasn't checked systematically, but donors' levels deeper than 0.1 eV were 0.4 eV from measured ones on average, and anion vacancies' 0.2 eV."}, "notes": ["Charges from +1 to −1 were calculated, in a supercell of 64 atoms whose images lie 9.8 Å apart. There, at one mean-value k-point, away from Γ, VASP relaxed ten defect structures with PBEsol, and then, with r²SCAN, the best at each charge that the defect held. A relaxation stops, often at its first step in the second functional, once it is predicted to gain under 4 meV more in the first or 8 meV in the second, and that gain is counted. One that runs out of steps may have up to 50 meV left. The size correction (after Kumagai and Oba) uses a static permittivity of 6.4 to 7.3 by axis.", "VASP then ran DD-RSH-CAM on four of the defect's structures and on the perfect cell, with the atoms held. Those are the states that were stable in r²SCAN or might become so, and the hybrid hasn't tested any other charge. The valence-band top is the perfect cell's highest level, moved by r²SCAN's step from its k-point to the true top, and the gap of 5.0 eV is DD-RSH-CAM's by our DFT code. DD-RSH-CAM's share of exact exchange falls from 100% at short range to 18% at long range, which is the inverse of the crystal's electronic permittivity, and is half way between at 0.4 Å. Where a band edge is made of d levels whose shell isn't full, DD-RSH-CAM's gap can be far too wide: by 1 to 3 eV in the monoxides from MnO to NiO (Liu et al., 2020, J. Phys.: Condens. Matter 32, 015502). In our tests it is 0.7 eV too wide in TiO₂, whose shell is empty, and in LiCoO₂, whose cobalt has no moment, it is 6.5 eV where HSE06 gives 4.2.", "Each charge's spin was chosen at a k-point that splits degenerate levels, and in PBEsol unless another came close there, so a higher one may be the true one. Only the nearest neighbours are listed, so longer bonds may be left out.", "The remaining notes are on the crystal's structure and ground state.", "In our tests on compounds of Rh, Ir, Pd, Pt or Au with oxygen or a halogen, the gap in r²SCAN was typically 30 to 50% narrower than HSE06's, which may itself be too wide."], "caution": "Some of these results are doubtful; see the notes after them.", "structure": {"cell": {"a": 4.884, "c": 13.603}, "sites": [["Rh", "6b", 0, 0, 0], ["F", "18e", 0.3344, 0, 0.25]], "relaxed_in": "r²SCAN", "starting_structure": "a measured one from the Crystallography Open Database"}, "values": {"host_band_gap_eV": 5.02, "stable_charges": [1, 0, -1], "transition_levels": [{"charges": "+1/0", "above_valence_band_eV": 0.37, "below_conduction_band_eV": 4.64}, {"charges": "0/-1", "above_valence_band_eV": 2.46, "below_conduction_band_eV": 2.55}]}, "ground_state": {"method": "r²SCAN", "program": "our DFT code", "energy_above_hull_meV_per_atom": 0, "magnetic_order": "none"}, "notes_on_the_results": {"notes": ["As the Fermi level rises through the gap, the defect's charge goes from +1 to 0, then −1. (+1/0) lies 0.37 eV above the valence-band top and 4.64 eV below the conduction-band bottom. (0/−1) lies 2.46 eV above the valence-band top and 2.55 eV below the conduction-band bottom.", "Counting from the valence-band top, the study from r²SCAN's energies, in HSE06's gap of 3.1 eV, has (+1/0) at 0.80 eV; (0/−1) at 2.11 eV. That puts (+1/0) 2.34 eV and (0/−1) 1.04 eV below HSE06's conduction-band bottom.", "At a charge of −1, it has 2 Rh at 1.95 to 2.01 Å and 3 F at 2.20 to 2.30 Å, and one F atom has moved 1.0 Å away from it. At a charge of 0, with one unpaired electron and 72% of the atoms' spin on one Rh, it has 2 Rh at 1.96 to 2.01 Å and 3 F at 2.23 to 2.26 Å, and one F atom has moved 1.0 Å away from it. At a charge of +1, it has 1 Rh at 1.87 Å and 3 F at 2.24 Å.", "At a charge of +1, DD-RSH-CAM leaves a force of 1.8 eV/Å, net of any in the perfect cell, on an atom, so that state might gain up to some tenths of an eV by relaxing."]}, "run_times": {"this_property": ["Our DFT code, r²SCAN DFPT permittivity and Born charges with their ground state (8 atoms, 196 k-points, further k-points of its own for the field's response): 9 s on 16 vCPUs (AMD EPYC).", "Our DFT code, RPA@r²SCAN dielectric matrix at one q-point with its ground state (8 atoms, 9 k-points, 841 empty bands, 150 eV screening cutoff): 13 s on 4 vCPUs (AMD EPYC).", "Our DFT code, DD-RSH-CAM single point (8 atoms, 196 k-points): 32 s on 16 vCPUs (AMD EPYC).", "Our DFT code, DD-RSH-CAM's screened stand-in single point with band energies (8 atoms, 196 k-points, bands at 3 k-points): 44 s on 16 vCPUs (AMD EPYC).", "Our DFT code, r²SCAN single point (8 atoms, 100 k-points): 7 s on 4 vCPUs (AMD EPYC).", "Our DFT code, HSE06 single point with band energies (8 atoms, 196 k-points, bands at 3 k-points): 42 s on 16 vCPUs (AMD EPYC).", "Our DFT code, r²SCAN single point with band energies (8 atoms, 6×6×6 k-mesh, bands at 4 k-points): 7 s on 4 vCPUs (AMD EPYC).", "Our DFT code, r²SCAN DFPT Γ-point phonons, permittivity and Born charges with their ground state (8 atoms, 196 k-points, further k-points of its own for the field's response): 19 s on 16 vCPUs (AMD EPYC).", "pydefect, finite-size charge corrections, 22 runs: 2 to 4 s each on 4 vCPUs, summing to 50 s.", "Its runs, timed or not, include those on the perfect crystal, and the semilocal search for the defect's structures."]}}